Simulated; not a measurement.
{"material": "amorphous LaScO₃ on 4H-SiC", "family": "amorphous insulators on GaN and silicon carbide", "design": {"channel": "4H-SiC", "host": "La", "guest": "Sc", "share": 0.5, "nitrogen": 0}, "what": "one periodic stack of amorphous LaScO₃ and 4H-SiC(0001), with two interfaces", "formula": "La18Sc18C120H24O66Si120", "method": "Quenched from the melt with the learned potential PET-MAD, and partly relaxed in r²SCAN with the channel's inner planes held. The barriers use this stack's line-up, HSE06 edges for the channel, and dielectric-dependent PBE0 edges for the vibrating glass. The channel is two mirrored halves, whose backs are capped with hydrogen and face each other across a gap.", "check_against_measurements": {"summary": "Barriers for holes were compared with 18 photoemission values from three groups, mostly of simple oxides on GaN. A change of insulator within one group's values was 0.63 eV off, against 1.03 eV for predicting no change, but among the metal oxides alone it was hardly better than predicting no change. Barriers for electrons failed the same check (1.6 eV off, no better than no change), and oxynitrides, the interface's own dipole and the other properties are unchecked.", "properties": {"barrier for holes": {"bar": "missed, with an error in a change of 0.63 eV, where 0.5 was allowed and predicting no change gives 1.03", "least_change_taken_as_resolved": "0.65 eV"}}, "failed": {"barrier for electrons": "an error in a change of 1.63 eV, against a bar of 0.50 and 1.60 for predicting no change"}}, "known_limit": "Against 12 measured cases on GaN and SiC, ten of this method's conduction edges were within about 0.8 eV, as often high as low. MgO's was about 3 eV too low, and that of an oxide of Al and Ti 1.5 eV too high. So a change in the barrier for electrons between insulators was no better than predicting none.", "caveats": ["By our own rule, a cell is partly crystallised if its cations' strongest Bragg peak is over half a perfect crystal's. Glassy ones have 0.15 to 0.4 of it, and some lie between.", "The hybrid's gaps of these glasses can miss those of real films by about 2 eV either way. Silica's is 9.9 eV against a measured 8.9 (Afanas'ev and Stesmans, 2000), and MgO's barriers on GaN are 2.3 eV for holes and 0.1 for electrons, against a measured 1.2 and 2.8 (Supardan and colleagues, 2019)."], "quench_ps": 13.8, "partly_crystallised": false, "strongest_bragg_peak_of_the_cations": 0.303, "barriers_ev": {"electrons": 0.263, "holes": 2.056}, "r2scan_gap_at_one_k_point_ev": 1.404, "largest_force_left_ev_angstrom": 0.098, "structure_from_learned_potential": {"lattice_angstrom": [[9.228, 5.328, 0.0], [-9.228, 5.328, 0.0], [0.0, 0.0, 45.27]], "sites_fractional": [["Si", 0.9978, 0.498, 0.6042], ["Si", 0.1638, 0.8306, 0.6071], ["Si", 0.9955, 0.9999, 0.6062], ["Si", 0.1663, 0.3319, 0.6026], ["Si", 0.3276, 0.6596, 0.6049], ["Si", 0.3292, 0.1635, 0.606], ["Si", 0.5001, 0.5014, 0.6065], ["Si", 0.6609, 0.8335, 0.6051], ["Si", 0.4993, 0.0015, 0.6056], ["Si", 0.6645, 0.3317, 0.6075], ["Si", 0.8295, 0.6691, 0.6056], ["Si", 0.833, 0.1669, 0.6064], ["C", 0.1638, 0.6657, 0.5912], ["C", 0.3303, 0.9978, 0.5921], ["C", 0.164, 0.1637, 0.5911], ["C", 0.3338, 0.4978, 0.5907], ["C", 0.494, 0.8318, 0.5913], ["C", 0.4982, 0.3323, 0.5927], ["C", 0.6637, 0.6671, 0.5911], ["C", 0.8303, 0.0001, 0.5917], ["C", 0.6669, 0.1677, 0.5918], ["C", 0.8299, 0.4998, 0.5921], ["C", 0.999, 0.8338, 0.5921], ["C", 0.9983, 0.3315, 0.5907], ["Si", 0.1662, 0.6672, 0.5499], ["Si", 0.3326, 0.9993, 0.5503], ["Si", 0.1663, 0.1662, 0.5496], ["Si", 0.3337, 0.4995, 0.5494], ["Si", 0.4988, 0.8332, 0.5499], ["Si", 0.5, 0.3332, 0.5506], ["Si", 0.6661, 0.6666, 0.5499], ["Si", 0.8327, 0.0001, 0.5501], ["Si", 0.6668, 0.167, 0.5502], ["Si", 0.8322, 0.4998, 0.5503], ["Si", 1.0, 0.8334, 0.5503], ["Si", 0.9998, 0.3327, 0.5493], ["C", 0.1667, 0.5, 0.5359], ["C", 0.3333, 0.8333, 0.5359], ["C", 0.1667, 1.0, 0.5359], ["C", 0.3333, 0.3333, 0.5359], ["C", 0.5, 0.6667, 0.5359], ["C", 0.5, 0.1667, 0.5359], ["C", 0.6667, 0.5, 0.5359], ["C", 0.8333, 0.8333, 0.5359], ["C", 0.6667, 1.0, 0.5359], ["C", 0.8333, 0.3333, 0.5359], ["C", 0.0, 0.6667, 0.5359], ["C", 0.0, 0.1667, 0.5359], ["Si", 0.1667, 0.5, 0.4941], ["Si", 0.3333, 0.8333, 0.4941], ["Si", 0.1667, 1.0, 0.4941], ["Si", 0.3333, 0.3333, 0.4941], ["Si", 0.5, 0.6667, 0.4941], ["Si", 0.5, 0.1667, 0.4941], ["Si", 0.6667, 0.5, 0.4941], ["Si", 0.8333, 0.8333, 0.4941], ["Si", 0.6667, 1.0, 0.4941], ["Si", 0.8333, 0.3333, 0.4941], ["Si", 0.0, 0.6667, 0.4941], ["Si", 0.0, 0.1667, 0.4941], ["C", 0.1667, 0.6667, 0.4802], ["C", 0.3333, 0.0, 0.4802], ["C", 0.1667, 0.1667, 0.4802], ["C", 0.3333, 0.5, 0.4802], ["C", 0.5, 0.8333, 0.4802], ["C", 0.5, 0.3333, 0.4802], ["C", 0.6667, 0.6667, 0.4802], ["C", 0.8333, 0.0, 0.4802], ["C", 0.6667, 0.1667, 0.4802], ["C", 0.8333, 0.5, 0.4802], ["C", 0.0, 0.8333, 0.4802], ["C", 0.0, 0.3333, 0.4802], ["Si", 0.1667, 0.6667, 0.4385], ["Si", 0.3333, 0.0, 0.4385], ["Si", 0.1667, 0.1667, 0.4385], ["Si", 0.3333, 0.5, 0.4385], ["Si", 0.5, 0.8333, 0.4385], ["Si", 0.5, 0.3333, 0.4385], ["Si", 0.6667, 0.6667, 0.4385], ["Si", 0.8333, 0.0, 0.4385], ["Si", 0.6667, 0.1667, 0.4385], ["Si", 0.8333, 0.5, 0.4385], ["Si", 0.0, 0.8333, 0.4385], ["Si", 0.0, 0.3333, 0.4385], ["C", 1.0, 0.5, 0.4247], ["C", 0.1667, 0.8333, 0.4247], ["C", 0.0, 0.0, 0.4247], ["C", 0.1667, 0.3333, 0.4247], ["C", 0.3333, 0.6667, 0.4247], ["C", 0.3333, 0.1667, 0.4247], ["C", 0.5, 0.5, 0.4247], ["C", 0.6667, 0.8333, 0.4247], ["C", 0.5, 1.0, 0.4247], ["C", 0.6667, 0.3333, 0.4247], ["C", 0.8333, 0.6667, 0.4247], ["C", 0.8333, 0.1667, 0.4247], ["Si", 1.0, 0.5, 0.3829], ["Si", 0.1667, 0.8333, 0.3829], ["Si", 0.0, 0.0, 0.3829], ["Si", 0.1667, 0.3333, 0.3829], ["Si", 0.3333, 0.6667, 0.3829], ["Si", 0.3333, 0.1667, 0.3829], ["Si", 0.5, 0.5, 0.3829], ["Si", 0.6667, 0.8333, 0.3829], ["Si", 0.5, 1.0, 0.3829], ["Si", 0.6667, 0.3333, 0.3829], ["Si", 0.8333, 0.6667, 0.3829], ["Si", 0.8333, 0.1667, 0.3829], ["C", 0.1667, 0.6667, 0.3689], ["C", 0.3333, 0.0, 0.3689], ["C", 0.1667, 0.1667, 0.3689], ["C", 0.3333, 0.5, 0.3689], ["C", 0.5, 0.8333, 0.3689], ["C", 0.5, 0.3333, 0.3689], ["C", 0.6667, 0.6667, 0.3689], ["C", 0.8333, 0.0, 0.3689], ["C", 0.6667, 0.1667, 0.3689], ["C", 0.8333, 0.5, 0.3689], ["C", 0.0, 0.8333, 0.3689], ["C", 0.0, 0.3333, 0.3689], ["H", 0.1667, 0.6667, 0.3453], ["H", 0.3333, 0.0, 0.3453], ["H", 0.1667, 0.1667, 0.3453], ["H", 0.3333, 0.5, 0.3453], ["H", 0.5, 0.8333, 0.3453], ["H", 0.5, 0.3333, 0.3453], ["H", 0.6667, 0.6667, 0.3453], ["H", 0.8333, 0.0, 0.3453], ["H", 0.6667, 0.1667, 0.3453], ["H", 0.8333, 0.5, 0.3453], ["H", 0.0, 0.8333, 0.3453], ["H", 0.0, 0.3333, 0.3453], ["Si", 0.0005, 0.5032, 0.0005], ["Si", 0.1665, 0.8324, 0.9998], ["Si", 0.0046, 0.0041, 0.999], ["Si", 0.1695, 0.3397, 0.0017], ["Si", 0.3321, 0.6679, 0.0004], ["Si", 0.3342, 0.1708, 0.9997], ["Si", 0.4999, 0.504, 0.0004], ["Si", 0.6722, 0.8386, 0.9997], ["Si", 0.5042, 0.0019, 0.9984], ["Si", 0.6683, 0.3355, 0.9977], ["Si", 0.8363, 0.6704, 0.9993], ["Si", 0.8404, 0.1728, 0.9989], ["C", 0.1664, 0.6681, 0.0145], ["C", 0.3358, 0.0022, 0.0122], ["C", 0.1691, 0.1706, 0.0139], ["C", 0.3359, 0.504, 0.0149], ["C", 0.5024, 0.836, 0.0132], ["C", 0.5024, 0.3361, 0.013], ["C", 0.6691, 0.6696, 0.0133], ["C", 0.8379, 0.0053, 0.0133], ["C", 0.6699, 0.1695, 0.0122], ["C", 0.8327, 0.5016, 0.0132], ["C", 0.0019, 0.8359, 0.0135], ["C", 0.0015, 0.3373, 0.0142], ["Si", 0.1664, 0.6669, 0.0558], ["Si", 0.3339, 0.0003, 0.055], ["Si", 0.167, 0.167, 0.0556], ["Si", 0.334, 0.5008, 0.0561], ["Si", 0.5006, 0.8341, 0.0552], ["Si", 0.5006, 0.3338, 0.0552], ["Si", 0.6672, 0.6672, 0.0554], ["Si", 0.8342, 0.0012, 0.0552], ["Si", 0.6672, 0.1671, 0.0548], ["Si", 0.8328, 0.5001, 0.0552], ["Si", 0.0001, 0.8336, 0.0554], ["Si", 0.9998, 0.3337, 0.0558], ["C", 0.1667, 0.5, 0.0694], ["C", 0.3333, 0.8333, 0.0694], ["C", 0.1667, 1.0, 0.0694], ["C", 0.3333, 0.3333, 0.0694], ["C", 0.5, 0.6667, 0.0694], ["C", 0.5, 0.1667, 0.0694], ["C", 0.6667, 0.5, 0.0694], ["C", 0.8333, 0.8333, 0.0694], ["C", 0.6667, 1.0, 0.0694], ["C", 0.8333, 0.3333, 0.0694], ["C", 0.0, 0.6667, 0.0694], ["C", 0.0, 0.1667, 0.0694], ["Si", 0.1667, 0.5, 0.1112], ["Si", 0.3333, 0.8333, 0.1112], ["Si", 0.1667, 1.0, 0.1112], ["Si", 0.3333, 0.3333, 0.1112], ["Si", 0.5, 0.6667, 0.1112], ["Si", 0.5, 0.1667, 0.1112], ["Si", 0.6667, 0.5, 0.1112], ["Si", 0.8333, 0.8333, 0.1112], ["Si", 0.6667, 1.0, 0.1112], ["Si", 0.8333, 0.3333, 0.1112], ["Si", 0.0, 0.6667, 0.1112], ["Si", 0.0, 0.1667, 0.1112], ["C", 0.1667, 0.6667, 0.1252], ["C", 0.3333, 0.0, 0.1252], ["C", 0.1667, 0.1667, 0.1252], ["C", 0.3333, 0.5, 0.1252], ["C", 0.5, 0.8333, 0.1252], ["C", 0.5, 0.3333, 0.1252], ["C", 0.6667, 0.6667, 0.1252], ["C", 0.8333, 0.0, 0.1252], ["C", 0.6667, 0.1667, 0.1252], ["C", 0.8333, 0.5, 0.1252], ["C", 0.0, 0.8333, 0.1252], ["C", 0.0, 0.3333, 0.1252], ["Si", 0.1667, 0.6667, 0.1669], ["Si", 0.3333, 0.0, 0.1669], ["Si", 0.1667, 0.1667, 0.1669], ["Si", 0.3333, 0.5, 0.1669], ["Si", 0.5, 0.8333, 0.1669], ["Si", 0.5, 0.3333, 0.1669], ["Si", 0.6667, 0.6667, 0.1669], ["Si", 0.8333, 0.0, 0.1669], ["Si", 0.6667, 0.1667, 0.1669], ["Si", 0.8333, 0.5, 0.1669], ["Si", 0.0, 0.8333, 0.1669], ["Si", 0.0, 0.3333, 0.1669], ["C", 1.0, 0.5, 0.1806], ["C", 0.1667, 0.8333, 0.1806], ["C", 0.0, 0.0, 0.1806], ["C", 0.1667, 0.3333, 0.1806], ["C", 0.3333, 0.6667, 0.1806], ["C", 0.3333, 0.1667, 0.1806], ["C", 0.5, 0.5, 0.1806], ["C", 0.6667, 0.8333, 0.1806], ["C", 0.5, 1.0, 0.1806], ["C", 0.6667, 0.3333, 0.1806], ["C", 0.8333, 0.6667, 0.1806], ["C", 0.8333, 0.1667, 0.1806], ["Si", 1.0, 0.5, 0.2225], ["Si", 0.1667, 0.8333, 0.2225], ["Si", 0.0, 0.0, 0.2225], ["Si", 0.1667, 0.3333, 0.2225], ["Si", 0.3333, 0.6667, 0.2225], ["Si", 0.3333, 0.1667, 0.2225], ["Si", 0.5, 0.5, 0.2225], ["Si", 0.6667, 0.8333, 0.2225], ["Si", 0.5, 1.0, 0.2225], ["Si", 0.6667, 0.3333, 0.2225], ["Si", 0.8333, 0.6667, 0.2225], ["Si", 0.8333, 0.1667, 0.2225], ["C", 0.1667, 0.6667, 0.2364], ["C", 0.3333, 0.0, 0.2364], ["C", 0.1667, 0.1667, 0.2364], ["C", 0.3333, 0.5, 0.2364], ["C", 0.5, 0.8333, 0.2364], ["C", 0.5, 0.3333, 0.2364], ["C", 0.6667, 0.6667, 0.2364], ["C", 0.8333, 0.0, 0.2364], ["C", 0.6667, 0.1667, 0.2364], ["C", 0.8333, 0.5, 0.2364], ["C", 0.0, 0.8333, 0.2364], ["C", 0.0, 0.3333, 0.2364], ["H", 0.1667, 0.6667, 0.26], ["H", 0.3333, 0.0, 0.26], ["H", 0.1667, 0.1667, 0.26], ["H", 0.3333, 0.5, 0.26], ["H", 0.5, 0.8333, 0.26], ["H", 0.5, 0.3333, 0.26], ["H", 0.6667, 0.6667, 0.26], ["H", 0.8333, 0.0, 0.26], ["H", 0.6667, 0.1667, 0.26], ["H", 0.8333, 0.5, 0.26], ["H", 0.0, 0.8333, 0.26], ["H", 0.0, 0.3333, 0.26], ["Sc", 0.6606, 0.5113, 0.9369], ["O", 0.492, 0.5025, 0.9636], ["O", 0.0504, 0.5141, 0.8487], ["O", 0.0978, 0.6473, 0.7883], ["Sc", 0.4284, 0.0663, 0.7411], ["O", 0.0818, 0.8626, 0.9051], ["O", 0.6828, 0.8443, 0.9638], ["La", 0.4595, 0.3266, 0.6771], ["O", 0.673, 0.4959, 0.7007], ["O", 0.4328, 0.9068, 0.7684], ["Sc", 0.8927, 0.458, 0.8813], ["O", 0.5069, 0.0111, 0.6416], ["O", 0.301, 0.1012, 0.7691], ["Sc", 0.0087, 0.665, 0.9352], ["Sc", 0.494, 0.817, 0.8062], ["O", 0.7623, 0.4668, 0.8498], ["O", 0.8253, 0.5477, 0.9103], ["La", 0.1644, 0.4764, 0.8028], ["O", 0.1741, 0.3542, 0.9656], ["O", 0.8752, 0.2789, 0.901], ["O", 0.1351, 0.5824, 0.6912], ["Sc", 0.0917, 0.9344, 0.8635], ["O", 0.1405, 0.2744, 0.9124], ["O", 0.4783, 0.3915, 0.9097], ["O", 0.9989, 0.5045, 0.964], ["O", 0.7789, 0.5904, 0.7863], ["O", 0.8417, 0.1807, 0.6424], ["O", 0.6309, 0.9724, 0.6946], ["O", 0.2632, 0.0697, 0.8366], ["O", 0.9959, 0.8996, 0.7701], ["La", 0.1242, 0.983, 0.6781], ["O", 0.4792, 0.4221, 0.8232], ["O", 0.4466, 0.6743, 0.7093], ["O", 0.9188, 0.5725, 0.732], ["O", 0.9962, 0.485, 0.6397], ["La", 0.6774, 0.7212, 0.678], ["O", 0.163, 0.8252, 0.6435], ["O", 0.3244, 0.664, 0.965], ["O", 0.8238, 0.6763, 0.6415], ["Sc", 0.8578, 0.7179, 0.7466], ["Sc", 0.2392, 0.6524, 0.8716], ["Sc", 0.7614, 0.1773, 0.7878], ["Sc", 0.3839, 0.5253, 0.7422], ["O", 0.9973, 0.0081, 0.6418], ["Sc", 0.5819, 0.5678, 0.7899], ["O", 0.1428, 0.2383, 0.804], ["O", 0.5115, 0.0059, 0.9614], ["O", 0.1918, 0.2186, 0.7012], ["La", 0.209, 0.8892, 0.7997], ["O", 0.1682, 0.426, 0.7482], ["O", 0.9684, 0.0231, 0.8615], ["O", 0.6494, 0.8334, 0.6404], ["La", 0.5837, 0.5265, 0.8674], ["O", 0.3164, 0.1561, 0.6418], ["O", 0.3726, 0.8336, 0.8965], ["O", 0.0109, 0.0058, 0.9634], ["O", 0.5043, 0.5074, 0.6426], ["La", 0.8677, 0.9218, 0.8114], ["O", 0.8566, 0.1912, 0.962], ["Sc", 0.3354, 0.2452, 0.8043], ["O", 0.6673, 0.3353, 0.9609], ["Sc", 0.032, 0.3685, 0.9367], ["La", 0.8646, 0.9213, 0.9245], ["O", 0.9073, 0.8128, 0.7034], ["O", 0.2758, 0.9026, 0.7142], ["O", 0.633, 0.7393, 0.8193], ["La", 0.6242, 0.8958, 0.7395], ["La", 0.3724, 0.8073, 0.6737], ["O", 0.5378, 0.1911, 0.7036], ["Sc", 0.3184, 0.3307, 0.9389], ["O", 0.6656, 0.0191, 0.8187], ["La", 0.4916, 0.7449, 0.9303], ["La", 0.564, 0.0128, 0.8694], ["Sc", 0.6864, 0.1584, 0.9341], ["La", 0.1659, 0.6609, 0.738], ["O", 0.3139, 0.6341, 0.64], ["O", 0.997, 0.7887, 0.832], ["O", 0.8398, 0.6688, 0.9625], ["Sc", 0.9001, 0.552, 0.8152], ["O", 0.3028, 0.5112, 0.8653], ["O", 0.1615, 0.8212, 0.9635], ["O", 0.8419, 0.322, 0.6953], ["O", 0.5401, 0.1443, 0.9043], ["O", 0.4244, 0.3914, 0.7648], ["La", 0.3184, 0.9968, 0.9294], ["Sc", 0.7285, 0.3628, 0.7258], ["O", 0.6791, 0.983, 0.9095], ["O", 0.4049, 0.6381, 0.7794], ["La", 0.914, 0.5806, 0.6761], ["O", 0.6602, 0.3243, 0.6438], ["O", 0.8473, 0.0683, 0.7671], ["Sc", 0.676, 0.1546, 0.6705], ["O", 0.6672, 0.6912, 0.9095], ["O", 0.3491, 0.7969, 0.8349], ["O", 0.6609, 0.7035, 0.7498], ["La", 0.0682, 0.3601, 0.6719], ["O", 0.9056, 0.3662, 0.8002], ["La", 0.1016, 0.1602, 0.751], ["O", 0.0914, 0.56, 0.9079], ["O", 0.6443, 0.2016, 0.7567], ["O", 0.3301, 0.1771, 0.9629], ["La", 0.0827, 0.2819, 0.8673]]}, "structure_after_r2scan": {"lattice_angstrom": [[9.228, 5.328, 0.0], [-9.228, 5.328, 0.0], [0.0, 0.0, 45.27]], "sites_fractional": [["Si", 0.9981, 0.4973, 0.6047], ["Si", 0.164, 0.8284, 0.6073], ["Si", 0.9937, 0.9967, 0.6064], ["Si", 0.1668, 0.3307, 0.596], ["Si", 0.3268, 0.6584, 0.605], ["Si", 0.3304, 0.1618, 0.606], ["Si", 0.5014, 0.4989, 0.6067], ["Si", 0.6598, 0.8306, 0.6055], ["Si", 0.4983, 0.9986, 0.6059], ["Si", 0.6644, 0.3291, 0.6077], ["Si", 0.83, 0.667, 0.6058], ["Si", 0.8309, 0.1621, 0.6064], ["C", 0.1634, 0.6637, 0.5913], ["C", 0.3303, 0.9963, 0.5923], ["C", 0.1637, 0.1618, 0.5913], ["C", 0.3349, 0.497, 0.5906], ["C", 0.4936, 0.8295, 0.5916], ["C", 0.4982, 0.3302, 0.5928], ["C", 0.6638, 0.6652, 0.5915], ["C", 0.8295, 0.9972, 0.5918], ["C", 0.6664, 0.1652, 0.5921], ["C", 0.83, 0.4977, 0.5925], ["C", 0.9991, 0.8324, 0.5924], ["C", 0.9979, 0.3294, 0.5911], ["Si", 0.1661, 0.6673, 0.55], ["Si", 0.333, 0.999, 0.5504], ["Si", 0.1662, 0.165, 0.5489], ["Si", 0.3349, 0.5003, 0.5487], ["Si", 0.4986, 0.8331, 0.5501], ["Si", 0.5005, 0.3328, 0.5506], ["Si", 0.6664, 0.6662, 0.5501], ["Si", 0.832, 0.9989, 0.5502], ["Si", 0.6663, 0.1661, 0.5504], ["Si", 0.8323, 0.4999, 0.5504], ["Si", 0.9996, 0.8329, 0.5505], ["Si", 0.9988, 0.3324, 0.5487], ["C", 0.1667, 0.5, 0.5359], ["C", 0.3333, 0.8333, 0.5359], ["C", 0.1667, 1.0, 0.5359], ["C", 0.3333, 0.3333, 0.5359], ["C", 0.5, 0.6667, 0.5359], ["C", 0.5, 0.1667, 0.5359], ["C", 0.6667, 0.5, 0.5359], ["C", 0.8333, 0.8333, 0.5359], ["C", 0.6667, 1.0, 0.5359], ["C", 0.8333, 0.3333, 0.5359], ["C", 0.0, 0.6667, 0.5359], ["C", 0.0, 0.1667, 0.5359], ["Si", 0.1667, 0.5, 0.4941], ["Si", 0.3333, 0.8333, 0.4941], ["Si", 0.1667, 1.0, 0.4941], ["Si", 0.3333, 0.3333, 0.4941], ["Si", 0.5, 0.6667, 0.4941], ["Si", 0.5, 0.1667, 0.4941], ["Si", 0.6667, 0.5, 0.4941], ["Si", 0.8333, 0.8333, 0.4941], ["Si", 0.6667, 1.0, 0.4941], ["Si", 0.8333, 0.3333, 0.4941], ["Si", 0.0, 0.6667, 0.4941], ["Si", 0.0, 0.1667, 0.4941], ["C", 0.1667, 0.6667, 0.4802], ["C", 0.3333, 0.0, 0.4802], ["C", 0.1667, 0.1667, 0.4802], ["C", 0.3333, 0.5, 0.4802], ["C", 0.5, 0.8333, 0.4802], ["C", 0.5, 0.3333, 0.4802], ["C", 0.6667, 0.6667, 0.4802], ["C", 0.8333, 0.0, 0.4802], ["C", 0.6667, 0.1667, 0.4802], ["C", 0.8333, 0.5, 0.4802], ["C", 0.0, 0.8333, 0.4802], ["C", 0.0, 0.3333, 0.4802], ["Si", 0.1667, 0.6667, 0.4385], ["Si", 0.3333, 0.0, 0.4385], ["Si", 0.1667, 0.1667, 0.4385], ["Si", 0.3333, 0.5, 0.4385], ["Si", 0.5, 0.8333, 0.4385], ["Si", 0.5, 0.3333, 0.4385], ["Si", 0.6667, 0.6667, 0.4385], ["Si", 0.8333, 0.0, 0.4385], ["Si", 0.6667, 0.1667, 0.4385], ["Si", 0.8333, 0.5, 0.4385], ["Si", 0.0, 0.8333, 0.4385], ["Si", 0.0, 0.3333, 0.4385], ["C", 1.0, 0.5, 0.4247], ["C", 0.1667, 0.8333, 0.4247], ["C", 0.0, 0.0, 0.4247], ["C", 0.1667, 0.3333, 0.4247], ["C", 0.3333, 0.6667, 0.4247], ["C", 0.3333, 0.1667, 0.4247], ["C", 0.5, 0.5, 0.4247], ["C", 0.6667, 0.8333, 0.4247], ["C", 0.5, 1.0, 0.4247], ["C", 0.6667, 0.3333, 0.4247], ["C", 0.8333, 0.6667, 0.4247], ["C", 0.8333, 0.1667, 0.4247], ["Si", 1.0, 0.5, 0.3829], ["Si", 0.1667, 0.8333, 0.3829], ["Si", 0.0, 0.0, 0.3829], ["Si", 0.1667, 0.3333, 0.3829], ["Si", 0.3333, 0.6667, 0.3829], ["Si", 0.3333, 0.1667, 0.3829], ["Si", 0.5, 0.5, 0.3829], ["Si", 0.6667, 0.8333, 0.3829], ["Si", 0.5, 1.0, 0.3829], ["Si", 0.6667, 0.3333, 0.3829], ["Si", 0.8333, 0.6667, 0.3829], ["Si", 0.8333, 0.1667, 0.3829], ["C", 0.1667, 0.6667, 0.3689], ["C", 0.3333, 0.0, 0.3689], ["C", 0.1667, 0.1667, 0.3689], ["C", 0.3333, 0.5, 0.3689], ["C", 0.5, 0.8333, 0.3689], ["C", 0.5, 0.3333, 0.3689], ["C", 0.6667, 0.6667, 0.3689], ["C", 0.8333, 0.0, 0.3689], ["C", 0.6667, 0.1667, 0.3689], ["C", 0.8333, 0.5, 0.3689], ["C", 0.0, 0.8333, 0.3689], ["C", 0.0, 0.3333, 0.3689], ["H", 0.1667, 0.6667, 0.3453], ["H", 0.3333, 0.0, 0.3453], ["H", 0.1667, 0.1667, 0.3453], ["H", 0.3333, 0.5, 0.3453], ["H", 0.5, 0.8333, 0.3453], ["H", 0.5, 0.3333, 0.3453], ["H", 0.6667, 0.6667, 0.3453], ["H", 0.8333, 0.0, 0.3453], ["H", 0.6667, 0.1667, 0.3453], ["H", 0.8333, 0.5, 0.3453], ["H", 0.0, 0.8333, 0.3453], ["H", 0.0, 0.3333, 0.3453], ["Si", 0.001, 0.5025, 0.0008], ["Si", 0.1664, 0.8316, 0.0002], ["Si", 0.0042, 0.0034, 0.9994], ["Si", 0.1696, 0.3387, 0.0021], ["Si", 0.3324, 0.667, 0.0006], ["Si", 0.3341, 0.1698, 0.9999], ["Si", 0.4997, 0.5031, 0.0007], ["Si", 0.6726, 0.8377, 0.0], ["Si", 0.5048, 0.0009, 0.9987], ["Si", 0.6684, 0.3348, 0.9981], ["Si", 0.8368, 0.6698, 0.9996], ["Si", 0.8402, 0.1719, 0.9993], ["C", 0.167, 0.6677, 0.0146], ["C", 0.336, 0.0015, 0.0123], ["C", 0.169, 0.1697, 0.0141], ["C", 0.3359, 0.5032, 0.0151], ["C", 0.5028, 0.8351, 0.0133], ["C", 0.5022, 0.3354, 0.0132], ["C", 0.6693, 0.6688, 0.0134], ["C", 0.8377, 0.0046, 0.0135], ["C", 0.67, 0.1689, 0.0124], ["C", 0.8333, 0.5013, 0.0134], ["C", 0.002, 0.8354, 0.0137], ["C", 0.0018, 0.3366, 0.0145], ["Si", 0.1664, 0.6666, 0.0558], ["Si", 0.3339, 0.0001, 0.055], ["Si", 0.1669, 0.1669, 0.0556], ["Si", 0.3339, 0.5006, 0.0561], ["Si", 0.5006, 0.8338, 0.0552], ["Si", 0.5005, 0.3336, 0.0552], ["Si", 0.6672, 0.6669, 0.0554], ["Si", 0.8341, 0.001, 0.0553], ["Si", 0.6672, 0.167, 0.0549], ["Si", 0.8329, 0.5, 0.0553], ["Si", 1.0, 0.8334, 0.0554], ["Si", 0.9999, 0.3336, 0.0559], ["C", 0.1667, 0.5, 0.0694], ["C", 0.3333, 0.8333, 0.0694], ["C", 0.1667, 1.0, 0.0694], ["C", 0.3333, 0.3333, 0.0694], ["C", 0.5, 0.6667, 0.0694], ["C", 0.5, 0.1667, 0.0694], ["C", 0.6667, 0.5, 0.0694], ["C", 0.8333, 0.8333, 0.0694], ["C", 0.6667, 1.0, 0.0694], ["C", 0.8333, 0.3333, 0.0694], ["C", 0.0, 0.6667, 0.0694], ["C", 0.0, 0.1667, 0.0694], ["Si", 0.1667, 0.5, 0.1112], ["Si", 0.3333, 0.8333, 0.1112], ["Si", 0.1667, 1.0, 0.1112], ["Si", 0.3333, 0.3333, 0.1112], ["Si", 0.5, 0.6667, 0.1112], ["Si", 0.5, 0.1667, 0.1112], ["Si", 0.6667, 0.5, 0.1112], ["Si", 0.8333, 0.8333, 0.1112], ["Si", 0.6667, 1.0, 0.1112], ["Si", 0.8333, 0.3333, 0.1112], ["Si", 0.0, 0.6667, 0.1112], ["Si", 0.0, 0.1667, 0.1112], ["C", 0.1667, 0.6667, 0.1252], ["C", 0.3333, 0.0, 0.1252], ["C", 0.1667, 0.1667, 0.1252], ["C", 0.3333, 0.5, 0.1252], ["C", 0.5, 0.8333, 0.1252], ["C", 0.5, 0.3333, 0.1252], ["C", 0.6667, 0.6667, 0.1252], ["C", 0.8333, 0.0, 0.1252], ["C", 0.6667, 0.1667, 0.1252], ["C", 0.8333, 0.5, 0.1252], ["C", 0.0, 0.8333, 0.1252], ["C", 0.0, 0.3333, 0.1252], ["Si", 0.1667, 0.6667, 0.1669], ["Si", 0.3333, 0.0, 0.1669], ["Si", 0.1667, 0.1667, 0.1669], ["Si", 0.3333, 0.5, 0.1669], ["Si", 0.5, 0.8333, 0.1669], ["Si", 0.5, 0.3333, 0.1669], ["Si", 0.6667, 0.6667, 0.1669], ["Si", 0.8333, 0.0, 0.1669], ["Si", 0.6667, 0.1667, 0.1669], ["Si", 0.8333, 0.5, 0.1669], ["Si", 0.0, 0.8333, 0.1669], ["Si", 0.0, 0.3333, 0.1669], ["C", 1.0, 0.5, 0.1806], ["C", 0.1667, 0.8333, 0.1806], ["C", 0.0, 0.0, 0.1806], ["C", 0.1667, 0.3333, 0.1806], ["C", 0.3333, 0.6667, 0.1806], ["C", 0.3333, 0.1667, 0.1806], ["C", 0.5, 0.5, 0.1806], ["C", 0.6667, 0.8333, 0.1806], ["C", 0.5, 1.0, 0.1806], ["C", 0.6667, 0.3333, 0.1806], ["C", 0.8333, 0.6667, 0.1806], ["C", 0.8333, 0.1667, 0.1806], ["Si", 1.0, 0.5, 0.2225], ["Si", 0.1667, 0.8333, 0.2225], ["Si", 0.0, 0.0, 0.2225], ["Si", 0.1667, 0.3333, 0.2225], ["Si", 0.3333, 0.6667, 0.2225], ["Si", 0.3333, 0.1667, 0.2225], ["Si", 0.5, 0.5, 0.2225], ["Si", 0.6667, 0.8333, 0.2225], ["Si", 0.5, 1.0, 0.2225], ["Si", 0.6667, 0.3333, 0.2225], ["Si", 0.8333, 0.6667, 0.2225], ["Si", 0.8333, 0.1667, 0.2225], ["C", 0.1667, 0.6667, 0.2364], ["C", 0.3333, 0.0, 0.2364], ["C", 0.1667, 0.1667, 0.2364], ["C", 0.3333, 0.5, 0.2364], ["C", 0.5, 0.8333, 0.2364], ["C", 0.5, 0.3333, 0.2364], ["C", 0.6667, 0.6667, 0.2364], ["C", 0.8333, 0.0, 0.2364], ["C", 0.6667, 0.1667, 0.2364], ["C", 0.8333, 0.5, 0.2364], ["C", 0.0, 0.8333, 0.2364], ["C", 0.0, 0.3333, 0.2364], ["H", 0.1667, 0.6667, 0.26], ["H", 0.3333, 0.0, 0.26], ["H", 0.1667, 0.1667, 0.26], ["H", 0.3333, 0.5, 0.26], ["H", 0.5, 0.8333, 0.26], ["H", 0.5, 0.3333, 0.26], ["H", 0.6667, 0.6667, 0.26], ["H", 0.8333, 0.0, 0.26], ["H", 0.6667, 0.1667, 0.26], ["H", 0.8333, 0.5, 0.26], ["H", 0.0, 0.8333, 0.26], ["H", 0.0, 0.3333, 0.26], ["Sc", 0.6597, 0.5063, 0.9377], ["O", 0.4919, 0.5007, 0.964], ["O", 0.0508, 0.5365, 0.8496], ["O", 0.105, 0.6318, 0.7889], ["Sc", 0.4382, 0.0553, 0.7416], ["O", 0.0852, 0.8586, 0.9058], ["O", 0.6844, 0.8434, 0.9641], ["La", 0.4622, 0.3206, 0.677], ["O", 0.6743, 0.4913, 0.7009], ["O", 0.4483, 0.9002, 0.7696], ["Sc", 0.8948, 0.4566, 0.8821], ["O", 0.5042, 0.0055, 0.6421], ["O", 0.3143, 0.0916, 0.7699], ["Sc", 0.0108, 0.6624, 0.9359], ["Sc", 0.5056, 0.809, 0.8071], ["O", 0.7639, 0.4573, 0.8501], ["O", 0.8254, 0.545, 0.9106], ["La", 0.1811, 0.4681, 0.8057], ["O", 0.1744, 0.3519, 0.966], ["O", 0.8754, 0.2764, 0.9019], ["O", 0.136, 0.5685, 0.6915], ["Sc", 0.1038, 0.929, 0.8638], ["O", 0.1402, 0.2696, 0.9127], ["O", 0.4784, 0.389, 0.9103], ["O", 0.9992, 0.5026, 0.9644], ["O", 0.7904, 0.5878, 0.7876], ["O", 0.8419, 0.1751, 0.6424], ["O", 0.6323, 0.9697, 0.6951], ["O", 0.2793, 0.0573, 0.8372], ["O", 0.0081, 0.8891, 0.7703], ["La", 0.1249, 0.9761, 0.6775], ["O", 0.4853, 0.4114, 0.8245], ["O", 0.4534, 0.6686, 0.7106], ["O", 0.9195, 0.56, 0.7325], ["O", 0.9963, 0.4783, 0.64], ["La", 0.6804, 0.7162, 0.6775], ["O", 0.1633, 0.8207, 0.6438], ["O", 0.3253, 0.6624, 0.9651], ["O", 0.8258, 0.6727, 0.6419], ["Sc", 0.8647, 0.7103, 0.7471], ["Sc", 0.2368, 0.646, 0.8716], ["Sc", 0.7733, 0.1684, 0.7886], ["Sc", 0.3988, 0.5194, 0.7436], ["O", 0.999, 0.0098, 0.642], ["Sc", 0.5907, 0.5577, 0.7915], ["O", 0.1559, 0.2267, 0.8043], ["O", 0.5133, 0.0033, 0.9616], ["O", 0.1946, 0.2081, 0.7013], ["La", 0.217, 0.8769, 0.7999], ["O", 0.1825, 0.4187, 0.7497], ["O", 0.9768, 0.0132, 0.8617], ["O", 0.6468, 0.8299, 0.6409], ["La", 0.5973, 0.5224, 0.8681], ["O", 0.3139, 0.1546, 0.6418], ["O", 0.3716, 0.8277, 0.8968], ["O", 0.0105, 0.0056, 0.9638], ["O", 0.5027, 0.5024, 0.6428], ["La", 0.8751, 0.9052, 0.8117], ["O", 0.8563, 0.1909, 0.9625], ["Sc", 0.3469, 0.2328, 0.8056], ["O", 0.6671, 0.3349, 0.9615], ["Sc", 0.0317, 0.3648, 0.9374], ["La", 0.8682, 0.9134, 0.925], ["O", 0.9107, 0.8058, 0.7037], ["O", 0.2847, 0.8886, 0.7155], ["O", 0.641, 0.7274, 0.8216], ["La", 0.6359, 0.8911, 0.7397], ["La", 0.3771, 0.7987, 0.6742], ["O", 0.542, 0.1858, 0.704], ["Sc", 0.3184, 0.3285, 0.9395], ["O", 0.6755, 0.0108, 0.8195], ["La", 0.4948, 0.7457, 0.9311], ["La", 0.5616, 0.0066, 0.8692], ["Sc", 0.6885, 0.1533, 0.9338], ["La", 0.1689, 0.6421, 0.7387], ["O", 0.3127, 0.6268, 0.6399], ["O", 0.0068, 0.7849, 0.8325], ["O", 0.8403, 0.6673, 0.9627], ["Sc", 0.9106, 0.5412, 0.8162], ["O", 0.2779, 0.4904, 0.8607], ["O", 0.1609, 0.8196, 0.9639], ["O", 0.8437, 0.3149, 0.6952], ["O", 0.5415, 0.1412, 0.9045], ["O", 0.4379, 0.383, 0.7656], ["La", 0.3219, 0.9937, 0.9302], ["Sc", 0.7292, 0.3547, 0.726], ["O", 0.6826, 0.9813, 0.9097], ["O", 0.4154, 0.626, 0.7815], ["La", 0.9172, 0.5757, 0.6763], ["O", 0.6596, 0.3195, 0.6441], ["O", 0.8592, 0.0608, 0.7676], ["Sc", 0.6742, 0.1479, 0.6702], ["O", 0.6671, 0.6866, 0.9102], ["O", 0.3588, 0.7892, 0.8351], ["O", 0.6689, 0.6983, 0.752], ["La", 0.0604, 0.3461, 0.6733], ["O", 0.9174, 0.3482, 0.8058], ["La", 0.1146, 0.1533, 0.7523], ["O", 0.0932, 0.5548, 0.9088], ["O", 0.6575, 0.197, 0.7573], ["O", 0.3304, 0.1753, 0.9631], ["La", 0.0663, 0.2643, 0.8683]]}, "definitions": "The barrier for holes is the channel's valence edge less the insulator's, and that for electrons is the insulator's conduction edge less the channel's. By our own rule, the glass's valence edge passes over one filled level for every 20 anions, which in oxides usually puts it 0.2 to 0.7 eV under the highest, and with nitrogen can put it further. Its conduction edge passes over up to as many empty levels that are spread over fewer than ten atoms.", "run_times": ["r²SCAN and HSE06 on the channel's crystal (8 atoms): 8 s on 16 vCPUs (Intel Xeon).", "melt, quench and vibrations of the glass with PET-MAD, 6 runs (100 atoms): 2,043 to 2,118 s each on 4 vCPUs (AMD EPYC).", "r²SCAN relaxation of the glass in the DFT code, 6 runs (100 atoms): 109 to 695 s each on 16 vCPUs (AMD EPYC, Intel Xeon).", "levels of the glass in the DFT code, once with HSE06 and twice with dielectric-dependent PBE0, 6 runs (100 atoms): 292 to 590 s each on 16 vCPUs (AMD EPYC, Intel Xeon).", "melt and quench of the insulator on the channel with PET-MAD, 10 runs (270 atoms): 639 to 3,447 s each on 16 vCPUs (AMD EPYC, Intel Xeon).", "r²SCAN relaxation of the stack in the DFT code, 10 runs (366 atoms): 250 to 533 s each on 16 vCPUs (AMD EPYC, Intel Xeon)."]}